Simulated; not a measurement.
{"formula": "Li2UHf2Se6", "space_group": "C2/m", "property": "electric field gradients and quadrupole couplings", "method": {"name": "r²SCAN", "program": "dft", "known_error": "These runs use the DFT code's usual PAW data, as the ground state did."}, "notes": ["The gradients are for atoms at rest. Vzz is the tensor's principal value of largest size. A coupling is the size of eQVzz/h, for the isotope's tabulated quadrupole moment Q (Stone, IAEA, INDC(NDS)-0833, 2021). A site's number counts its element's sites in the structure's order.", "Spin–orbit coupling is left out, which can move the gradients at and beside U and Hf. In our tests it moved some heavy elements' by next to nothing, and Bi's in Bi₂Se₃ by over half.", "The gradients are those of the magnetic state, whose order, uneven filling of the orbitals or slight distortion can give a site a gradient or an asymmetry that the structure's symmetry forbids. Where it makes a site's atoms differ, the largest is given. An NQR line leaves out the hyperfine field of that order, which would split it.", "The remaining notes are on the crystal's structure and ground state.", "A partly filled 5f shell has several states in r²SCAN, and a calculation can end in one that is up to 0.1 eV per atom above the lowest, with another gap and another ranking of the magnetic orders. In our tests, r²SCAN's volumes for metals with moments on uranium ran from 4% too small to 7% too large.", "DFT can miss strong correlation in the 5f bands of uranium, so the real states at the Fermi level may be quite different.", "r²SCAN can give a metal moments that are too large, or that the real one lacks, and can choose the wrong order."], "caution": "Some of these results are doubtful; see the notes after them.", "values": {"sites": {"Li": {"Vzz_1e21_V_per_m2": 0.03}, "U": {"Vzz_1e21_V_per_m2": null}, "Hf": {"Vzz_1e21_V_per_m2": -4.88, "asymmetry": 0.43, "isotope": "177Hf", "quadrupole_coupling_size_MHz": 397, "highest_NQR_line_MHz": 83.6}, "Se1": {"Vzz_1e21_V_per_m2": -5.9, "asymmetry": 0.01}, "Se2": {"Vzz_1e21_V_per_m2": -3.73, "asymmetry": 0.87}}}, "structure": {"cell": {"a": 6.688, "b": 11.72, "c": 6.911, "beta": 108.96}, "sites": [["Li", "4g", 0, 0.1641, 0], ["U", "2c", 0, 0, 0.5], ["Hf", "4h", 0, 0.3346, 0.5], ["Se", "4i", 0.2732, 0, 0.2505], ["Se", "8j", 0.2427, 0.3213, 0.2538]], "relaxed_in": "r²SCAN", "starting_structure": "a calculated one from the Alexandria database"}, "ground_state": {"method": "r²SCAN", "program": "dft", "energy_above_hull_meV_per_atom": 45, "magnetic_order": "ferromagnetic", "kind_of_order_is_decided_in_this_method": false}, "notes_on_the_results": {"notes": ["In 10²¹ V/m², Vzz comes out as −6.73 (asymmetry 1.00) at U. That isn't given as a value, since the f shell may be partly filled, and this calculation can't be relied on for which of its orbitals are filled.", "At Hf, Se1 and Se2, a coarser mesh of k-points may change the gradient by up to a quarter, or by 0.04 × 10²¹ V/m² where it is small.", "At Li the asymmetry comes out as 0.07, with Vzz towards a neighbouring Se, and 7Li's coupling and highest NQR line as 0.025 and 0.012 MHz. Only Vzz is given as a value, and it shows only that the gradient is near zero, since in a metal so small a one may be mostly the k-mesh's noise.", "Where the asymmetry is near 1, Vzz's sign and axis say little.", "The remaining notes are on the crystal's structure and ground state.", "The ground state's moments on uranium are the spins alone, without the orbital moments that spin–orbit coupling brings. The real moments on uranium, and their order, may be quite different, and in many such metals they vanish.", "The magnetic order is undecided, since the lowest states are too close to rank with confidence."]}, "run_times": {"this_property": ["r²SCAN single point with electric field gradients (22 atoms, 432 k-points, spin-polarised): 5.2 min on 60 vCPUs (Intel Xeon).", "r²SCAN single point with electric field gradients on a coarser k-mesh as a check (22 atoms, 210 k-points, spin-polarised): 7.1 min on 16 vCPUs (Intel Xeon).", "Together these used 7.1 vCPU-hours."]}}